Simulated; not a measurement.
{"formula": "ZrGeO4", "space_group": "I4_1/a", "property": "relaxed structure and ground state", "method": {"name": "PBE", "program": "dft", "in_general": "The crystal is relaxed with density functional theory in a plane-wave PAW code, using PBE, a GGA functional, with spin. DFT starts from a learned potential's guess (PET-MAD or PET-OMat) where that lies near the starting structure, and from the starting structure too where the guess goes far. A few collinear magnetic orders are tried wherever a moment survives, and the relaxation keeps the starting symmetry unless such an order lowers it. All this is at 0 K, for perfectly ordered crystals, without zero-point energy, spin–orbit coupling, a Hubbard U or long-range dispersion forces."}, "values": {"volume_Å3_per_atom": 10.75, "density_g_per_cm3": 5.86, "formation_energy_eV_per_atom": -2.514, "band_gap_eV": 3.8, "least_direct_gap_eV": 3.92, "magnetic_order": "none"}, "structure": {"origin_choice": 2, "cell": {"a": 4.912, "c": 10.698}, "sites": [["Zr", "4a", 0, 0.25, 0.125], ["Ge", "4b", 0, 0.25, 0.625], ["O", "16f", 0.1744, 0.0176, 0.2934]], "relaxed_in": "PBE", "starting_structure": "a measured one from the Crystallography Open Database", "before_relaxation": {"space_group": "I4_1/a", "origin_choice": 2, "cell": {"a": 4.866, "c": 10.55}, "sites": [["Zr", "4a", 0, 0.25, 0.125], ["Ge", "4b", 0, 0.25, 0.625], ["O", "16f", 0.1726, 0.0164, 0.2928]]}}, "measured": ["Measured at an unlisted temperature: a = 4.866 Å and c = 10.550 Å (Ennaciri et al., Materials Research Bulletin 19, 793, 1984; COD 1542115). The relaxed volume is 3.3% larger. In the measured cell, the relaxed fractional coordinates put every atom within 0.02 Å of its measured place."], "notes_on_the_results": {"notes": ["Relaxed ZrGeO₄: space group I4_1/a, 12 atoms in the primitive cell, 10.75 Å³ per atom, 5.86 g/cm³", "Neighbours: Zr has 8 O (4 at 2.15 and 4 at 2.30 Å) [ZrO₈ triangular dodecahedron]. Ge has 4 O at 1.80 Å [GeO₄ tetrahedron, angles 104 to 122°]. O has 1 Ge at 1.80 Å and 2 Zr at 2.15 and 2.30 Å. The shortest Zr–Ge distance is 3.47 Å, Zr–Zr 3.63 Å and Ge–Ge 3.63 Å.", "Formation energy: −2.514 eV per atom, from hcp Zr (space group P6_3/mmc), Ge (space group Fd-3m) and O₂ molecules.", "Magnetism: no moments survive from a start with parallel spins.", "Band gap (PBE): 3.80 eV, indirect, from Γ to a point near k = (0.57, 0.12, 0.02). The least direct gap is 3.92 eV, at a point near k = (0.59, 0.11, 0.01). Here k is in the reciprocal axes of the conventional cell."]}, "run_times": {"this_calculation": ["PBE single point, 2 runs (12 atoms): 8 s (75 k-points, spin-polarised) and 14 s (288 k-points) on 4 vCPUs (Intel Xeon).", "PBE relaxation (12 atoms, 75 k-points, 5 steps): 9 s on 4 vCPUs (Intel Xeon).", "PBE single point with band energies, 3 runs (12 atoms, 75 k-points): from 7 s (bands at 30 k-points) to 20 s (bands at 81 k-points) on 4 vCPUs (Intel Xeon), summing to 35 s.", "Together these used 4.4 vCPU-minutes."]}}